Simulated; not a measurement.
{"formula": "Sc12Cu6In", "space_group": "Im-3", "property": "relaxed structure and formation energy", "method": {"name": "r²SCAN", "program": "dft", "known_error": "On alloys and other crystals with few anions or none in our tests, it missed measured formation enthalpies by 0.05 eV per atom and volumes by 1.5% on average. Its competing phases and elements may have used any of our builds. Put on one zero, their energies agreed within 0.13 meV per atom in nine of ten, but about one magnetic run in fifty ended in another state."}, "notes": ["A learned potential took the relaxation's first steps, and DFT finished it. No distortion of lower symmetry was looked for, except any that an order of spins or orbitals brings, so the crystal may be unstable against one.", "The hull is built from a list of measured and predicted phases of these elements, in the same method. Most of those were relaxed by a learned potential and then loosely by DFT, which in a few left the potential's cell as it was.", "In our tests the cohesive energies of 22 transition metals missed by 0.4 eV per atom on average, and a compound carries its elements' errors in proportion.", "The states at the Fermi level are averaged over about 0.1 eV.", "The formation energy is relative to hcp Sc (ferromagnetic in r²SCAN, unlike the real metal; the moments lower that metal by about 40 meV per Sc atom), fcc Cu and tetragonal In.", "Our list of phases has no other structure of this formula, so none was compared."], "values": {"formation_energy_eV_per_atom": -0.232, "energy_above_hull_meV_per_atom": 31, "cohesive_energy_eV_per_atom": 4.13, "band_gap_eV": 0.0, "states_at_fermi_level_per_eV_per_atom": 0.45, "unenhanced_sommerfeld_coefficient_mJ_per_K2_per_mol_of_atoms": 1.06, "density_g_per_cm3": 4.49, "volume_Å3_per_atom": 20.15, "magnetic_order": "none", "dimensions_of_bonding": 3, "is_polar": false, "nearest_neighbours_Å": {"Cu–Cu": 2.36, "Sc–Cu": 2.51, "Sc–In": 3.2}, "neighbours": {"Sc": "4 Cu (1 at 2.51, 2 at 2.82 and 1 at 3.21 Å), 1 In at 3.20 Å and 9 Sc (4 at 3.34, 4 at 3.41 and 1 at 3.47 Å)", "Cu": "1 Cu at 2.36 Å and 8 Sc (2 at 2.51, 4 at 2.82 and 2 at 3.21 Å)", "In": "12 Sc at 3.20 Å [icosahedron]"}, "lowest_mixture_of_other_formulas": [{"formula": "Sc2Cu", "space_group": "Pnma", "share_of_atoms": 0.474, "formation_energy_eV_per_atom": -0.205, "structure_is_by_analogy": true}, {"formula": "ScCu", "space_group": "Pm-3m", "share_of_atoms": 0.316, "formation_energy_eV_per_atom": -0.27, "structure_is_from": "the Materials Project"}, {"formula": "Sc3In", "space_group": "P6_3/mmc", "share_of_atoms": 0.21, "formation_energy_eV_per_atom": -0.382, "structure_is_from": "the Materials Project"}], "energy_above_that_mixture_meV_per_atom": 31}, "structure": {"cell": {"a": 9.149}, "sites": [["Sc", "24g", 0, 0.1898, 0.2935], ["Cu", "12e", 0.1291, 0, 0.5], ["In", "2a", 0, 0, 0]], "relaxed_in": "r²SCAN", "before_relaxation": {"source": "a calculated one from the Alexandria database", "space_group": "Im-3", "cell": {"a": 9.187}, "sites": [["Sc", "24g", 0, 0.1902, 0.2915], ["Cu", "12e", 0.1298, 0, 0.5], ["In", "2a", 0, 0, 0]]}}, "notes_on_the_results": {"notes": ["No lower state came from starting with parallel spins."]}, "run_times": {"relaxation_and_ground_state": ["The learned potential PET-MAD, first guess at the structure, which DFT may not use (19 atoms): 15 s on 4 vCPUs (AMD EPYC).", "r²SCAN single point, 3 runs (19 atoms): from 18 s (5×5×5 k-mesh, light settings) to 55 s (256 k-points) on 4 vCPUs (Intel Xeon), summing to 1.7 min.", "r²SCAN single point, 2 runs (19 atoms, 5×5×5 k-mesh, spin-polarised, light settings): 6 to 8 s each on 16 vCPUs (AMD EPYC).", "r²SCAN relaxation (19 atoms, 5×5×5 k-mesh, 5 steps): 6 s on 16 vCPUs (AMD EPYC).", "r²SCAN single point with band energies (19 atoms, 5×5×5 k-mesh, bands at 43 k-points): 10 s on 16 vCPUs (AMD EPYC).", "Together these used 16 vCPU-minutes."]}}